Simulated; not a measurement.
{"formula": "KLiTlBr3", "space_group": "P2_1/m", "property": "relaxed structure and formation energy", "method": {"name": "r²SCAN+rVV10", "program": "our DFT code"}, "notes": ["A learned potential took the relaxation's first steps, and DFT finished it. No distortion of lower symmetry was looked for, except any that an order of spins or orbitals brings, so the crystal may be unstable against one.", "The values with spin–orbit coupling rest on a further run, with no atom moved. All the others leave it out. In our tests on six compounds, our DFT code and VASP differed by 0.01 eV per atom on average in the coupling's effect on the formation energy.", "The hull is built from a list of measured and predicted phases of these elements, in the same method. Most of those were relaxed by a learned potential and then loosely by DFT, which in a few left the potential's cell as it was.", "Without spin–orbit coupling, which lowers free atoms of Tl, Pb, Bi and Po, the cohesive energy is too high.", "A label such as Br1 counts that element's sites, in the structure's order.", "The formation energy is relative to bcc K, bcc Li, hcp Tl and solid Br₂.", "Our list of phases has no other structure of this formula, so none was compared.", "Without spin–orbit coupling, the gap in r²SCAN+rVV10 of a halide of Tl or Pb is typically about 10% too narrow.", "With spin–orbit coupling a gap in r²SCAN+rVV10 is usually too narrow, so it needn't be nearer the real one than the gap without."], "structure": {"cell": {"a": 9.802, "b": 4.296, "c": 9.677, "beta": 94.33}, "sites": [["K", "2e", 0.1458, 0.25, 0.1869], ["Li", "2e", 0.0923, 0.25, 0.5918], ["Tl", "2e", 0.6254, 0.25, 0.1865], ["Br", "2e", 0.1128, 0.25, 0.846], ["Br", "2e", 0.6188, 0.25, 0.8681], ["Br", "2e", 0.8356, 0.25, 0.5234]], "relaxed_in": "r²SCAN+rVV10", "before_relaxation": {"source": "a calculated one from the Alexandria database", "space_group": "P2_1/m", "cell": {"a": 9.961, "b": 4.445, "c": 9.978, "beta": 95.81}, "sites": [["K", "2e", 0.1524, 0.25, 0.1871], ["Li", "2e", 0.0887, 0.25, 0.5921], ["Tl", "2e", 0.6334, 0.25, 0.1735], ["Br", "2e", 0.1057, 0.25, 0.8434], ["Br", "2e", 0.6118, 0.25, 0.8559], ["Br", "2e", 0.8364, 0.25, 0.5115]]}}, "values": {"formation_energy_eV_per_atom": -1.51, "energy_above_hull_meV_per_atom": 46, "cohesive_energy_eV_per_atom": 3.07, "band_gap_eV": 3.9, "gap_is_direct": false, "least_direct_gap_eV": 3.91, "density_g_per_cm3": 4.01, "volume_Å3_per_atom": 33.86, "magnetic_order": "none", "formation_energy_with_spin_orbit_eV_per_atom": -1.481, "band_gap_with_spin_orbit_eV": 3.67, "least_direct_gap_with_spin_orbit_eV": 3.68, "dimensions_of_bonding": 3, "is_polar": false, "nearest_neighbours_Å": {"Li–Br": 2.45, "Tl–Br": 3.08, "K–Br": 3.23}, "neighbours": {"K": "7 Br at 3.23 to 3.53 Å", "Li": "4 Br (1 at 2.45, 2 at 2.54 and 1 at 2.55 Å) [LiBr₄ tetrahedron, angles 101 to 116°]", "Tl": "5 Br (1 at 3.08, 2 at 3.23 and 2 at 3.38 Å) [1 more Br at 3.72 Å]", "Br1": "1 Li at 2.45 Å, 3 K (1 at 3.29 and 2 at 3.32 Å) and 2 Tl at 3.38 Å", "Br2": "3 Tl (1 at 3.08 and 2 at 3.23 Å) and 2 K at 3.23 Å", "Br3": "3 Li (2 at 2.54 and 1 at 2.55 Å) and 2 K at 3.53 Å"}, "shortest_distances_of_other_pairs_Å": {"Li–Li": 3.25, "K–Li": 3.92, "Li–Tl": 4.0}, "lowest_mixture_of_other_formulas": [{"formula": "KBr", "space_group": "Fm-3m", "share_of_atoms": 0.333, "formation_energy_eV_per_atom": -1.979, "structure_is_from": "the Materials Project"}, {"formula": "LiBr", "space_group": "Fm-3m", "share_of_atoms": 0.333, "formation_energy_eV_per_atom": -1.736, "structure_is_from": "the Materials Project"}, {"formula": "TlBr", "space_group": "Pm-3m", "share_of_atoms": 0.333, "formation_energy_eV_per_atom": -0.954, "structure_is_from": "the Materials Project"}], "energy_above_that_mixture_meV_per_atom": 46}, "notes_on_the_results": {"notes": ["Through its 4 Br, Li shares edges with 2 Li, and corners with 2 Li (Li–Br–Li 115°) and 2 Tl. Through its 5 Br, Tl shares edges with 4 Tl, and corners with 2 Li. That count leaves out K.", "No moments survive from a start with parallel spins.", "The band gap is indirect, from a point near k = (0.5, 0.14, −0.5) to the zone-boundary point k = (0.5, 0, −0.5). At their nearest, the two edges' k-points lie 0.21 Å⁻¹ apart. The least direct gap lies at the zone-boundary point k = (0.5, 0, −0.5). Here k is in the reciprocal axes of the conventional cell."], "on_the_method": {"known_error": "On compounds with a large volume per atom in our tests, it missed measured formation enthalpies by 0.06 eV per atom and volumes by 1.7% on average. Its competing phases and elements may have used any of our builds. Put on one zero, their energies agreed within 0.13 meV per atom in nine of ten, but about one magnetic run in fifty ended in another state."}}, "run_times": {"relaxation_and_ground_state": ["The learned potential PET-MAD, first guess at the structure, which DFT may not use (12 atoms): 11 s on 4 vCPUs (AMD EPYC).", "Our DFT code, r²SCAN+rVV10 single point, 2 runs (12 atoms): 9 s (16 k-points) and 23 s (24 k-points, spin-polarised) on 4 vCPUs (Intel Xeon).", "Our DFT code, r²SCAN+rVV10 relaxation, 2 runs (12 atoms): 7 s (24 k-points, 7 steps) and 14 s (90 k-points, 2 steps) on 16 vCPUs.", "Our DFT code, r²SCAN+rVV10 single point with band energies, 2 runs (12 atoms, 24 k-points): 8 s (bands at 43 k-points) and 15 s (bands at 73 k-points) on 16 vCPUs (Intel Xeon).", "Our DFT code, r²SCAN+rVV10+SOC single point with band energies, 2 runs (12 atoms, 16 k-points): 10 s (bands at 13 k-points) and 13 s (with a search for the band edges over many further k-points) on 16 vCPUs (Intel Xeon).", "Together these used 21 vCPU-minutes."]}}